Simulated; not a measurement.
{"formula": "YFeNiSi2", "space_group": "I-4m2", "property": "Bader charges", "method": {"name": "r²SCAN, with Bader's analysis of the density", "program": "our DFT code", "known_error": "In our tests on over 100 crystals, our DFT code's and VASP's mean charges of an element differed by 0.01 e in the median, and by about 0.3 e at most, in perchlorates, where our DFT code's match a calculation with all the electrons."}, "notes": ["A Bader charge is not an oxidation state: in a salt it's usually smaller, and in an alloy it also counts how the atoms share the space.", "Our own script averages the atoms' charges, and gives any maximum of the density on a bond between two like atoms of a non-metal or metalloid to those atoms.", "Electrons between the atoms, as in an electride, count as an atom's unless the density has a maximum there.", "The remaining notes are on the crystal's structure and ground state.", "r²SCAN puts the magnetic metals Cr, Fe and Co too low in energy beside many of their compounds, so one that has been made can seem unstable, most of all where that element is among its competing phases.", "r²SCAN can give a metal moments that are too large, or that the real one lacks, and can choose the wrong order."], "structure": {"cell": {"a": 3.969, "c": 9.572}, "sites": [["Y", "2a", 0, 0, 0], ["Fe", "2c", 0, 0.5, 0.25], ["Ni", "2d", 0, 0.5, 0.75], ["Si", "4e", 0, 0, 0.3705]], "relaxed_in": "r²SCAN", "starting_structure": "a calculated one from the Alexandria database"}, "values": {"mean_charges_e": {"Y": 1.73, "Fe": -0.29, "Ni": -0.64, "Si": -0.4}, "mean_basin_volumes_Å3": {"Y": 14.5, "Fe": 13.7, "Ni": 14.2, "Si": 16.5}}, "ground_state": {"method": "r²SCAN", "program": "our DFT code", "energy_above_hull_meV_per_atom": 10, "magnetic_order": "antiferromagnetic"}, "run_times": {"this_property": ["Our DFT code, r²SCAN single point with Bader charges (10 atoms, 588 k-points, spin-polarised): 44 s on 16 vCPUs (AMD EPYC)."]}}